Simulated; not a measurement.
{"formula": "Cu4HgF12", "space_group": "Immm", "property": "magnetocrystalline anisotropy and orbital moments", "method": {"name": "r²SCAN with spin–orbit coupling, by second variation with a local stand-in for r²SCAN's exchange–correlation kernel in the spins' response", "program": "dft", "known_error": "On 20 ferromagnetic metals in our tests, given their measured structures and orders, it had the measured easy direction for 15 and the anisotropy constant within a factor of two for 10, but another order can reverse its sign."}, "notes": ["These values belong to the calculated collinear order, which may well not be the real one, and another order would have others.", "The finest k-mesh has 1,536 points, with 125 empty bands and a smearing of 0.1 eV.", "An element's sites are numbered as they come in the structure.", "The remaining notes are on the crystal's structure and ground state.", "Without a U, r²SCAN can turn an insulating oxide or halide with moments into a metal.", "r²SCAN can give a metal moments that are too large, or that the real one lacks, and can choose the wrong order."], "structure": {"cell": {"a": 7.361, "b": 7.502, "c": 7.92}, "sites": [["Cu", "8k", 0.25, 0.25, 0.25], ["Hg", "2a", 0, 0, 0], ["F", "8l", 0, 0.2955, 0.2734], ["F", "8m", 0.1968, 0, 0.258], ["F", "8n", 0.212, 0.2304, 0]], "relaxed_in": "r²SCAN", "starting_structure": "a calculated one from the Alexandria database"}, "values": {"anisotropy_constant_MJ_per_m3": null}, "ground_state": {"method": "r²SCAN", "program": "dft", "energy_above_hull_meV_per_atom": 3, "magnetic_order": "antiferromagnetic"}, "notes_on_the_results": {"notes": ["None of the figures below is given as a value, since it is an oxide or a halide that comes out as a metal, which is often false and then spoils the anisotropy.", "Spin–orbit coupling is added to the collinear state by second variation. In r²SCAN the spin moments within atomic spheres are Cu ±0.95, F3 ±0.10 μB.", "The easiest direction comes out as a. Spins along b cost 0.077 meV per magnetic atom more, and along c, the hardest, 0.440. The barrier between the first two is K = 0.224 MJ/m³, to within about 0.006 from the k-points and their smearing.", "Orbital moments within atomic spheres, in second variation, with the spins along a and then along b, and positive where parallel to the atom's spin: Cu 0.061 and 0.064; F3 −0.003 and −0.002 μB.", "In the calculated order, spins are opposed in all of the Cu–Cu pairs at 3.68 Å and in all at 3.75 Å. The real crystal's pattern can be another.", "The remaining notes are on the crystal's structure and ground state.", "The crystal's relaxation began in space group I4/mmm with 17 atoms in the primitive cell, and didn't keep that symmetry."]}, "run_times": {"this_property": ["r²SCAN single point with force-theorem magnetic anisotropy, 2 runs (17 atoms, 192 k-points, spin-polarised): 73 s and 7.7 min (1,536-point k-mesh for the non-self-consistent bands) on 16 vCPUs (Intel Xeon).", "pymatgen, Ewald sums of magnetic dipoles: 1 s on 4 vCPUs (Intel Xeon).", "Together these used 2.4 vCPU-hours."]}}